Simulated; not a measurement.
{"formula": "RbAgZrBr6", "space_group": "P-31c", "property": "spin–orbit splittings at the band edges", "method": {"name": "r²SCAN with spin–orbit coupling", "program": "dft", "known_error": "In our tests on 11 semiconductors with no atom heavier than tellurium, r²SCAN's split-off energies were typically 5% under the measured ones (in Carrier and Wei, arXiv:cond-mat/0403409), while its gaps are usually too narrow, and its spin splittings have had only one test against measurement (Sakano et al., arXiv:1205.3005)."}, "notes": ["The bands, and so the gap, were made self-consistent with spin–orbit coupling, with no atom moved.", "The crystal has an inversion, which with time reversal keeps every level twofold, so no band's spins are split.", "The remaining notes are on the crystal's structure and ground state.", "r²SCAN+rVV10 puts Cu's and Ag's filled d levels too high, so such a compound's gap is typically 1 to 2 eV too narrow, and can close."], "values": {"r²SCAN_gap_without_the_coupling_eV": 2.26, "r²SCAN_gap_with_the_coupling_eV": 2.22, "valence_top_at": "Γ", "conduction_bottom_at": "Γ", "valence_spin_splitting_meV": 0, "valence_spin_splitting_coefficient_α_eV_Å": 0, "conduction_spin_splitting_meV": 0, "conduction_spin_splitting_coefficient_α_eV_Å": 0}, "structure": {"cell": {"a": 7.224, "c": 13.992}, "sites": [["Rb", "2b", 0, 0, 0], ["Ag", "2c", "1/3", "2/3", 0.25], ["Zr", "2d", "2/3", "1/3", 0.25], ["Br", "12i", 0.0229, 0.3888, 0.6391]], "relaxed_in": "r²SCAN+rVV10", "starting_structure": "a calculated one from the Alexandria database"}, "ground_state": {"method": "r²SCAN+rVV10", "program": "dft", "energy_above_hull_meV_per_atom": 54, "magnetic_order": "none"}, "notes_on_the_results": {"notes": ["Without the coupling, neither edge is a threefold level that lies clear of the other bands, so no split-off energy is given."]}, "run_times": {"this_property": ["r²SCAN single point, 2 runs (18 atoms): 9 s (32 k-points) and 13 s (75 k-points) on 4 vCPUs (AMD EPYC).", "r²SCAN single point with band energies (18 atoms, 32 k-points, bands at 28 k-points): 16 s on 16 vCPUs (Intel Xeon).", "r²SCAN single point with band energies (18 atoms, 32 k-points, bands at 9 k-points): 14 s on 4 vCPUs (AMD EPYC).", "r²SCAN+SOC single point with band energies (18 atoms, 32 k-points, with a search for the band edges over many further k-points): 17 s on 16 vCPUs (Intel Xeon).", "Together these used 11 vCPU-minutes."]}}